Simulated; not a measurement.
{"formula": "PdP2", "space_group": "C2/c", "property": "point defect", "of": {"defect": "Si on P's site"}, "method": {"name": "HSE06 supercell at one k-point, with the atoms held where r²SCAN left them after a search in PBEsol, and corrected for its size", "program": "VASP 6.6.1, with our DFT code for the band gap and the permittivities, our DFT code for the step to the valence-band top, and pydefect 0.10.1 for the correction", "known_error": "Only two deep acceptors' levels were checked, which were 0.06 and 0.13 eV deeper than measured. Any check of this hybrid's levels against measurement, here or in the notes, used r²SCAN's step from the supercell's highest filled level to the valence-band top. None was repeated with the hybrid's own step, which is used here. That step is calculated in our DFT code, and is taken to be the same in VASP."}, "notes": ["Charges from +1 to −1 were calculated, in a supercell of 54 atoms whose images lie 10.0 Å apart. There, at one mean-value k-point, away from Γ, VASP relaxed eight defect structures with PBEsol, and then, with r²SCAN, the best at each charge that the defect held. A relaxation stops, often at its first step in the second functional, once it is predicted to gain under 4 meV more in the first or 8 meV in the second, and that gain is counted. One that runs out of steps may have up to 50 meV left. The size correction (after Kumagai and Oba) uses a static permittivity of 18 to 21 by axis.", "Only the nearest neighbours are listed, so longer bonds may be left out."], "caution": "Some of these results are doubtful; see the notes after them.", "values": {"host_band_gap_eV": 1.0, "stable_charges": [0, -1], "transition_levels": [{"charges": "0/-1", "above_valence_band_eV": null, "below_conduction_band_eV": null}]}, "structure": {"cell": {"a": 6.894, "b": 5.864, "c": 5.887, "beta": 121.67}, "sites": [["Pd", "4c", 0.25, 0.25, 0], ["P", "8f", 0.1862, 0.1241, 0.334]], "relaxed_in": "r²SCAN", "starting_structure": "a calculated one from the Materials Project"}, "ground_state": {"method": "r²SCAN", "program": "our DFT code", "energy_above_hull_meV_per_atom": 0, "magnetic_order": "none"}, "notes_on_the_results": {"notes": ["VASP then ran HSE06 on two of the defect's structures and on the perfect cell, with the atoms held. Those are the states that were stable in r²SCAN or might become so, and the hybrid hasn't tested any other charge. The valence-band top is the perfect cell's highest level, moved by HSE06's own step from its k-point to the true top, and the gap of 1.0 eV is HSE06's by our DFT code. The step from the perfect cell's highest filled level to the valence-band top is 0.29 eV, by two HSE06 runs in our DFT code on r²SCAN's structures: the perfect supercell at its one k-point, and the crystal's own cell on a k-mesh. Having only one k-point shifts that level, usually downwards through the exact exchange, and counting the step from it cancels that error.", "A carrier is widely spread in the hybrid. In so small a cell its exchange with itself and the size correction then make its level too deep, so that isn't settled. In our tests such acceptors came out 0.15 to 0.35 eV deeper than measured.", "As the Fermi level rises through the gap, the defect's charge goes from 0 to −1. (0/−1) isn't settled, and came out 0.03 eV above the valence-band top and 0.97 eV below the conduction-band bottom. No positive state was found to be stable in the gap.", "Counting from the valence-band top, the study from r²SCAN's energies, in the same gap, has (0/−1) shallow, about 0.024 eV from the valence-band top by a hydrogen-like model.", "At a charge of −1, it has 2 P at 2.28 Å and 2 Pd at 2.37 Å, where P had 2 P at 2.22 Å and 2 Pd at 2.35 Å. At a charge of 0, with one unpaired electron and 51% of the atoms' spin on seven Pd and one Si, it has 2 P at 2.26 to 2.29 Å and 2 Pd at 2.37 Å, where P had 2 P at 2.22 Å and 2 Pd at 2.35 Å.", "At a charge of 0 a carrier has a wide orbital, which in so small a cell gains up to 0.14 eV too much by exchange with itself, so it may be bound that much less.", "The remaining notes are on the crystal's structure and ground state.", "At its size, the gap in r²SCAN is typically 20 to 40% too narrow, by our tests, and can be under half the real one."]}, "run_times": {"this_property": ["Our DFT code, r²SCAN single point (6 atoms, 100 k-points): 6 s on 4 vCPUs (AMD EPYC).", "Our DFT code, HSE06 single point with band energies (6 atoms, 150 k-points, bands at 10 k-points): 81 s on 16 vCPUs (AMD EPYC).", "Our DFT code, r²SCAN single point with band energies (6 atoms, 175 k-points, bands at 4 k-points): 6 s on 4 vCPUs (AMD EPYC).", "Our DFT code, r²SCAN DFPT Γ-point phonons, permittivity and Born charges with their ground state (6 atoms, 216 k-points, 405-point k-mesh for the density and further k-points of its own for the field's response): 43 s on 16 vCPUs (AMD EPYC).", "pydefect, finite-size charge corrections, 8 runs: 2 s each on 4 vCPUs, summing to 16 s.", "Our DFT code, HSE06 single point of the perfect supercell for the step to the valence-band top (54 atoms, 1 k-point): 14 s on 16 vCPUs (Intel Xeon).", "Our DFT code, HSE06 single point with band edges for the step to the valence-band top (6 atoms, 180 k-points): 12 s on 16 vCPUs (Intel Xeon).", "Its runs, timed or not, include those on the perfect crystal, and the semilocal search for the defect's structures."]}}